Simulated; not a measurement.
{"material": "Li(110) on TaB(101) (CrB structure)", "family": "metal films on borides", "design": {"metal": "Li(110)", "substrate": "TaB(101)"}, "interface": "Li(110) on TaB(101) (CrB structure)", "metal_structure": "bcc", "model": "A clean film on a clean face, at 0 K. It is strained to a common cell with at least six of its atoms to a layer, and never to a smaller one or a multiple of that, even where the two lattices match, so it usually meets the face at many different sites. The work of adhesion is the work to part them, or twice the metal's surface energy if that is less. The contact angle follows from it by the Young–Dupré equation.", "method": "r²SCAN+rVV10 with PAW at 450 eV, in the DFT code. The learned potential PET-MAD searched for the face's reconstruction and the film's placing, and DFT relaxed the lowest that it found, with the ceramic's lower half held and the film's outer layers rigid. There is no dipole correction. Each material's crystal and surface energy, and an insulator's band edges, were calculated once beforehand, and aren't among this design's timed runs.", "check_against_measurements": {"summary": "The work of adhesion was compared with published wetting, mostly read at second hand (Samsonov 1973, Passerone 2006 and 2007, and others). Nearly all is of liquid drops, whose works were divided by 0.78, the median ratio of the liquids' measured tensions to the calculated surface energies. On 18 pairs, changes were 1.21 J/m² off, against 1.36 for predicting none. All 18 were calculated to wet fully, though 13 were measured at over 90°, perhaps on oxidised faces. Each value is then twice the metal's surface energy, whatever the substrate. With one disputed pair, Cu on TiB₂, the method is no better than predicting no change. The height is unchecked. Those pairs are all on TiB₂, ZrB₂ and HfB₂, so the other borides are unchecked, as are films of Sb, Bi and compounds.", "properties": {"work of adhesion": {"bar": "missed, with an error in a change of 1.21 J/m² where at most 0.45 was allowed, and 55% of signs right where 80% were needed", "least_change_taken_as_resolved": "1.3 J/m²"}}}, "caution": "Some of these results are doubtful; see the notes after them.", "work_of_adhesion_J_per_m2": 1.1, "work_to_part_J_per_m2": 2.26, "work_to_part_before_sides_relax_J_per_m2": 2.72, "work_to_part_by_PET_MAD_J_per_m2": 2.16, "given_back_as_sides_relax_J_per_m2": {"film": 0.41, "ceramic": 0.04}, "contact_angle_degrees": 0, "metal_surface_energy_J_per_m2": 0.55, "ceramic_surface_energy_mean_of_both_faces_J_per_m2": 3.74, "first_layer_above_highest_ceramic_atom_angstrom": 1.64, "first_layer_to_nearest_ceramic_atom": {"Li–Ta": {"least_angstrom": 2.79, "mean_angstrom": 2.91, "film_atoms": 9, "film_atoms_near_the_least": 9, "near_means_within_angstrom": 0.35}, "Li–B": {"least_angstrom": 2.2, "mean_angstrom": 2.28, "film_atoms": 9, "film_atoms_near_the_least": 8, "near_means_within_angstrom": 0.35}}, "in_the_top_angstrom_of_a_cell_of_the_bare_face": "4 B and 2 Ta", "area_angstrom2": 78.7, "film_principal_strains": [0.0184, 0.0065], "angle_as_laid_between_film_shortest_in_plane_bond_and_face_shortest_repeat_degrees": 0.0, "k_mesh": [3, 3, 1], "crystals": ["TaB is indexed in Cmcm, with a = 3.272 Å, b = 8.666 Å, c = 3.150 Å, as DFT relaxed it. It started from the Crystallography Open Database's entry 2310099, which PET-MAD relaxed first."], "structure_relaxed_by_PET_MAD": {"cell_angstrom": [[0.0, 8.666, 0.0], [-9.084, 0.0, 0.0], [0.0, 0.0, 27.932]], "elements": ["Ta", "Ta", "Ta", "Ta", "B", "B", "B", "B", "Ta", "Ta", "Ta", "Ta", "B", "B", "B", "B", "Ta", "Ta", "B", "B", "Ta", "Ta", "B", "B", "Ta", "Ta", "Ta", "Ta", "B", "B", "B", "B", "Ta", "Ta", "Ta", "Ta", "B", "B", "B", "B", "Ta", "Ta", "Ta", "Ta", "B", "B", "B", "B", "Ta", "Ta", "Ta", "Ta", "B", "B", "B", "B", "Ta", "Ta", "Ta", "Ta", "B", "B", "B", "B", "Li", "Li", "Li", "Li", "Li", "Li", "Li", "Li", "Li", "Li", "Li", "Li", "Li", "Li", "Li", "Li", "Li", "Li", "Li", "Li", "Li", "Li", "Li", "Li", "Li", "Li", "Li", "Li", "Li", "Li", "Li", "Li", "Li", "Li", "Li", "Li"], "positions_angstrom": [[-3.892, 5.607, 5.518], [-8.434, 5.607, 5.518], [-1.621, 7.39, 5.521], [-6.163, 7.39, 5.521], [-3.872, 8.063, 5.5], [-8.414, 8.063, 5.5], [-1.601, 4.934, 5.5], [-6.143, 4.934, 5.5], [-2.706, 1.223, 6.586], [-7.248, 1.223, 6.586], [-0.435, 3.11, 6.587], [-4.977, 3.11, 6.587], [-2.694, 3.743, 6.371], [-7.236, 3.743, 6.371], [-0.422, 0.589, 6.371], [-4.965, 0.589, 6.371], [-3.816, 7.393, 7.738], [-8.359, 7.393, 7.738], [-3.822, 4.866, 7.72], [-8.364, 4.866, 7.72], [-1.546, 5.606, 7.738], [-6.088, 5.606, 7.738], [-1.551, 8.133, 7.721], [-6.093, 8.133, 7.721], [-0.374, 1.262, 8.835], [-4.916, 1.262, 8.835], [-2.645, 3.072, 8.835], [-7.187, 3.072, 8.835], [-0.374, 3.812, 8.835], [-4.916, 3.812, 8.835], [-2.645, 0.522, 8.835], [-7.187, 0.522, 8.835], [-3.754, 5.593, 10.006], [-8.295, 5.592, 10.013], [-1.48, 7.41, 10.012], [-6.023, 7.408, 10.016], [-3.752, 8.142, 10.008], [-8.292, 8.138, 10.017], [-1.48, 4.86, 10.008], [-6.023, 4.859, 10.011], [-2.576, 1.277, 11.079], [-7.115, 1.266, 11.116], [-0.3, 3.056, 11.093], [-4.844, 3.058, 11.086], [-2.573, 3.806, 11.111], [-7.114, 3.799, 11.124], [-0.3, 0.529, 11.127], [-4.845, 0.534, 11.119], [-1.414, 5.57, 12.258], [-5.956, 5.569, 12.261], [-3.684, 7.434, 12.256], [-8.23, 7.427, 12.278], [-1.408, 8.142, 12.35], [-5.95, 8.126, 12.371], [-3.675, 4.867, 12.333], [-8.22, 4.869, 12.346], [-0.243, 1.291, 13.375], [-4.768, 1.278, 13.361], [-2.504, 3.064, 13.349], [-7.038, 3.077, 13.382], [-0.213, 3.727, 13.306], [-4.747, 3.729, 13.294], [-2.492, 0.622, 13.288], [-7.035, 0.601, 13.382], [-11.786, 9.738, 15.447], [-10.751, 7.431, 14.517], [-9.621, 12.037, 15.474], [-14.901, 7.446, 14.534], [-12.794, 5.52, 14.475], [-13.762, 11.966, 15.458], [-8.298, 8.152, 15.265], [-17.381, 5.499, 14.493], [-15.783, 10.011, 15.573], [-11.317, 11.316, 17.64], [-10.153, 8.464, 17.513], [-9.405, 5.588, 17.5], [-14.164, 10.7, 17.76], [-13.328, 8.022, 17.08], [-12.343, 5.279, 17.413], [-17.297, 10.984, 17.614], [-16.165, 7.903, 17.774], [-15.61, 4.993, 16.843], [-12.157, 9.503, 19.975], [-11.148, 6.614, 19.975], [-10.138, 12.392, 19.975], [-15.185, 9.503, 19.975], [-14.176, 6.614, 19.975], [-13.166, 12.392, 19.975], [-9.129, 9.503, 19.975], [-17.204, 6.614, 19.975], [-16.195, 12.392, 19.975], [-11.148, 10.948, 22.432], [-10.138, 8.059, 22.432], [-9.129, 5.17, 22.432], [-14.176, 10.948, 22.432], [-13.166, 8.059, 22.432], [-12.157, 5.17, 22.432], [-17.204, 10.948, 22.432], [-16.195, 8.059, 22.432], [-15.185, 5.17, 22.432]]}, "structure_relaxed_by_DFT": {"cell_angstrom": [[0.0, 8.666, 0.0], [-9.084, 0.0, 0.0], [0.0, 0.0, 27.932]], "elements": ["Ta", "Ta", "Ta", "Ta", "B", "B", "B", "B", "Ta", "Ta", "Ta", "Ta", "B", "B", "B", "B", "Ta", "Ta", "B", "B", "Ta", "Ta", "B", "B", "Ta", "Ta", "Ta", "Ta", "B", "B", "B", "B", "Ta", "Ta", "Ta", "Ta", "B", "B", "B", "B", "Ta", "Ta", "Ta", "Ta", "B", "B", "B", "B", "Ta", "Ta", "Ta", "Ta", "B", "B", "B", "B", "Ta", "Ta", "Ta", "Ta", "B", "B", "B", "B", "Li", "Li", "Li", "Li", "Li", "Li", "Li", "Li", "Li", "Li", "Li", "Li", "Li", "Li", "Li", "Li", "Li", "Li", "Li", "Li", "Li", "Li", "Li", "Li", "Li", "Li", "Li", "Li", "Li", "Li", "Li", "Li", "Li", "Li", "Li", "Li"], "positions_angstrom": [[-3.892, 5.607, 5.518], [-8.434, 5.607, 5.518], [-1.621, 7.39, 5.521], [-6.163, 7.39, 5.521], [-3.872, 8.063, 5.5], [-8.414, 8.063, 5.5], [-1.601, 4.934, 5.5], [-6.143, 4.934, 5.5], [-2.706, 1.223, 6.586], [-7.248, 1.223, 6.586], [-0.435, 3.11, 6.587], [-4.977, 3.11, 6.587], [-2.694, 3.743, 6.371], [-7.236, 3.743, 6.371], [-0.422, 0.589, 6.371], [-4.965, 0.589, 6.371], [-3.816, 7.393, 7.738], [-8.359, 7.393, 7.738], [-3.822, 4.866, 7.72], [-8.364, 4.866, 7.72], [-1.546, 5.606, 7.738], [-6.088, 5.606, 7.738], [-1.551, 8.133, 7.721], [-6.093, 8.133, 7.721], [-0.374, 1.262, 8.835], [-4.916, 1.262, 8.835], [-2.645, 3.072, 8.835], [-7.187, 3.072, 8.835], [-0.374, 3.812, 8.835], [-4.916, 3.812, 8.835], [-2.645, 0.522, 8.835], [-7.187, 0.522, 8.835], [-3.749, 5.592, 10.008], [-8.288, 5.59, 10.012], [-1.478, 7.407, 10.011], [-6.019, 7.407, 10.016], [-3.754, 8.15, 10.008], [-8.295, 8.145, 10.018], [-1.48, 4.849, 10.008], [-6.023, 4.849, 10.012], [-2.569, 1.277, 11.076], [-7.108, 1.266, 11.107], [-0.296, 3.052, 11.082], [-4.84, 3.057, 11.082], [-2.565, 3.8, 11.101], [-7.107, 3.793, 11.112], [-0.294, 0.532, 11.11], [-4.838, 0.538, 11.111], [-1.411, 5.564, 12.25], [-5.957, 5.564, 12.257], [-3.687, 7.437, 12.248], [-8.231, 7.431, 12.268], [-1.418, 8.133, 12.369], [-5.958, 8.122, 12.389], [-3.683, 4.873, 12.357], [-8.226, 4.863, 12.358], [-0.232, 1.282, 13.341], [-4.756, 1.274, 13.34], [-2.493, 3.068, 13.322], [-7.029, 3.07, 13.346], [-0.216, 3.716, 13.304], [-4.75, 3.723, 13.303], [-2.488, 0.622, 13.296], [-7.034, 0.603, 13.386], [-11.728, 9.764, 15.452], [-10.775, 7.43, 14.507], [-9.527, 11.92, 15.479], [-14.925, 7.454, 14.531], [-12.807, 5.501, 14.479], [-13.79, 11.948, 15.456], [-8.331, 8.129, 15.279], [-17.379, 5.454, 14.497], [-15.843, 10.066, 15.559], [-11.323, 11.291, 17.669], [-10.154, 8.431, 17.551], [-9.395, 5.55, 17.482], [-14.192, 10.751, 17.783], [-13.332, 8.064, 17.079], [-12.341, 5.296, 17.462], [-17.282, 10.996, 17.676], [-16.153, 7.931, 17.785], [-15.541, 5.029, 16.949], [-12.161, 9.508, 19.971], [-11.152, 6.619, 19.971], [-10.142, 12.397, 19.971], [-15.189, 9.508, 19.971], [-14.18, 6.619, 19.971], [-13.17, 12.397, 19.971], [-9.133, 9.508, 19.971], [-17.208, 6.619, 19.971], [-16.198, 12.397, 19.971], [-11.152, 10.952, 22.428], [-10.142, 8.063, 22.428], [-9.133, 5.175, 22.428], [-14.18, 10.952, 22.428], [-13.17, 8.063, 22.428], [-12.161, 5.175, 22.428], [-17.208, 10.952, 22.428], [-16.198, 8.063, 22.428], [-15.189, 5.175, 22.428]]}, "work_of_adhesion_is_capped": "The calculated work to part is larger than the metal's own work of cohesion, so the work of adhesion is the latter. The work to part is the interface's, and a margin of under about 0.1 J/m² doesn't settle which would break first.", "notes_on_the_results": {"warnings": ["The first layer's atoms have moved sideways against one another by 1.1 Å in rms, so that layer has turned or rearranged under the rest of the film, and the results are for that structure. In PET-MAD this placing takes 2.16 J/m² to part, against a median of 2.22 for all 16.", "Relaxed from where they part, the two sides would give 2.35 J/m². The work to part is less, since a side lies lower when it's relaxed as it was first made."]}, "run_times": ["search of a film's placings with PET-MAD (100 atoms): 121 s on 16 vCPUs (AMD EPYC).", "r²SCAN+rVV10 relaxation of a slab, 5 runs (36 to 100 atoms): 37 to 321 s each on 16 vCPUs (AMD EPYC, Intel Xeon)."]}